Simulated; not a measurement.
{"formula": "ZrCoRuAl", "space_group": "F-43m", "property": "band gap and magnetic moments under pressure", "method": {"name": "r²SCAN, from cells of slightly less and more volume with the shape and atoms relaxed, at 0 K", "program": "dft", "known_error": "In our tests of r²SCAN on nine mostly stiff crystals without moments, the gap's dE/d ln V was on average 1.0 eV from the measured one and its dE/dP 7 meV per GPa, though a soft crystal's error per GPa can be many times that, and those tests say nothing of a magnet's slopes."}, "notes": ["The remaining notes are on the crystal's structure and ground state.", "r²SCAN puts the magnetic metals Cr, Fe and Co too low in energy beside many of their compounds, so one that has been made can seem unstable, most of all where that element is among its competing phases.", "r²SCAN can choose the wrong magnetic order, or give one to a crystal that really has none."], "caution": "The crystal's structure or ground state is in some doubt; see the notes after the results.", "structure": {"cell": {"a": 6.148}, "sites": [["Zr", "4a", 0, 0, 0], ["Co", "4c", 0.25, 0.25, 0.25], ["Ru", "4d", 0.75, 0.75, 0.75], ["Al", "4b", 0.5, 0.5, 0.5]], "relaxed_in": "r²SCAN", "starting_structure": "a calculated one from the Open Quantum Materials Database"}, "values": {"gap_slope_with_pressure_meV_per_GPa": null, "gap_slope_with_log_volume_eV": null, "least_direct_gap_slope_with_log_volume_eV": null, "log_moment_slope_with_log_volume": 28.0, "hydrostatic_bulk_modulus_GPa": 164}, "ground_state": {"method": "r²SCAN", "program": "dft", "energy_above_hull_meV_per_atom": 22, "band_gap_eV": 0.07, "magnetic_order": "antiferromagnetic", "kind_of_order_is_decided_in_this_method": false}, "notes_on_the_results": {"notes": ["With 1% less and more volume (steps of 0.01 in ln V), and the shape and atoms relaxed, in the same magnetic order, the pressure changes by +1.67 and −1.61 GPa, which is a bulk modulus of 164 GPa.", "The r²SCAN gap falls under 0.05 eV, which counts as none, when squeezed, so no slope is given. From the squeezed cell to the stretched one, the conduction bands begin 0.027, 0.071 and 0.111 eV above the top of the valence bands.", "The integral of the spin density's size, which is 0.17 μB per atom, changes by −32.42% when squeezed and by +23.52% when stretched, so d ln m/d ln V is 27.97.", "The remaining notes are on the crystal's structure and ground state.", "The magnetic order is undecided, since the lowest states are too close to rank with confidence. Only some starts reach its moments, and DFT often gives such a metal moments that the real one lacks, so this one's may not be real.", "Calculated moments can open a gap as narrow as this crystal's in one that is really a metal, as r²SCAN's do in TaSe₂, though a real gap may also be wider."]}, "run_times": {"this_property": ["r²SCAN relaxation in a fixed cell, 6 runs (8 atoms, 864 k-points, spin-polarised): from 8 s (1 step) to 22 s (3 steps) on 16 vCPUs (AMD EPYC), summing to 97 s.", "r²SCAN single point with band energies, 3 runs (8 atoms, 864 k-points, spin-polarised): from 16 s (bands at 98 k-points) to 22 s (bands at 213 k-points) on 16 vCPUs (AMD EPYC), summing to 56 s.", "Together these used 41 vCPU-minutes."]}}